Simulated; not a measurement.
{"formula": "CuFeCr4Se8", "space_group": "F-43m", "property": "dielectric response", "method": {"name": "PBEsol+U (U = 2.8 eV on Cr and 3.5 eV on Fe) perturbation theory, at 0 K", "program": "dft", "known_error": "In our tests of PBEsol on magnetic insulators, nearly all with a U, the electronic permittivity was typically 17% above the measured one (17 crystals, whose mean errors ran from 5 to 40%), and the static one typically 15% off, mostly too high, and at worst by about 43% (19, many measured at room temperature)."}, "notes": ["The remaining notes are on the crystal's structure and ground state.", "r²SCAN's large moments can open a gap in a chalcogenide or pnictide of Fe, Co or Ni that is really a metal, as FeSe is, though a real gap may also be over twice as wide.", "r²SCAN can choose the wrong magnetic order, or give one to a crystal that really has none."], "caution": "Some of these results are doubtful; see the notes after them.", "structure": {"cell": {"a": 10.448}, "sites": [["Cu", "4a", 0, 0, 0], ["Fe", "4c", 0.25, 0.25, 0.25], ["Cr", "16e", 0.6271, 0.6271, 0.6271], ["Se", "16e", 0.3826, 0.3826, 0.3826], ["Se", "16e", 0.8671, 0.8671, 0.8671]], "relaxed_in": "r²SCAN", "starting_structure": "a calculated one from the Materials Project"}, "values": {"static_permittivity": null, "electronic_permittivity": null, "ionic_permittivity": null, "refractive_index": null, "principal_refractive_indices": null, "birefringence": null, "reflectance_below_the_gap": null, "electronic_polarisability_Å3_per_formula_unit": null, "static_permittivity_tensor": null, "electronic_permittivity_tensor": null, "born_charges_e": null, "infrared_active_frequencies_cm-1": null, "permittivity_that_each_adds": null, "other_optical_frequencies_cm-1": null, "highest_polar_longitudinal_frequency_cm-1": null}, "ground_state": {"method": "r²SCAN", "program": "dft", "energy_above_hull_meV_per_atom": 0, "magnetic_order": "ferrimagnetic"}, "notes_on_the_results": {"notes": ["Those differ slightly, which adds to the error of any difference between the runs, and can by itself fail a check.", "No permittivity is given. In r²SCAN the gap is under 0.3 eV, so the crystal was relaxed again in PBEsol+U, with a U of 2.8 eV on Cr and 3.5 eV on Fe. These results are for that crystal, and the structure that is given is the one from which it began. The new cell is 0.5% smaller, with the space group I-4m2. Any axes, sites and symmetries in these results are that group's. In PBEsol+U the crystal has no gap, so it screens a steady field completely."]}, "run_times": {"this_property": ["r²SCAN+U single point, 16 runs (14 atoms, spin-polarised): from 11 s (16 k-points, light settings) to 55 s (3×3×3 k-mesh) on 4 vCPUs (Intel Xeon), summing to 6.7 min.", "r²SCAN+U search for the lowest filling of the orbitals, 2 runs (14 atoms, 2×2×2 k-mesh, spin-polarised, light settings): 18 to 22 s each on 4 vCPUs (Intel Xeon).", "r²SCAN+U relaxation (14 atoms, 4×4×4 k-mesh, spin-polarised, 5 steps): 9 s on 16 vCPUs (AMD EPYC).", "PBEsol+U single point, 6 runs (14 atoms, 3×3×3 k-mesh, spin-polarised): 32 s to 6.5 min each on 4 vCPUs (Intel Xeon), summing to 21 min.", "PBEsol+U search for the lowest filling of the orbitals, 3 runs (14 atoms, 2×2×2 k-mesh, spin-polarised, light settings): 17 s to 7.8 min each on 4 vCPUs (Intel Xeon), summing to 16 min.", "PBEsol+U single point, 15 runs (14 atoms, spin-polarised): from 6 s (16 k-points, light settings) to 81 s (3×3×3 k-mesh) on 4 vCPUs (Intel Xeon), summing to 8.8 min.", "PBEsol+U relaxation, 4 runs (14 atoms, spin-polarised): from 20 s (5×5×5 k-mesh, 3 steps) to 45 s (7×7×7 k-mesh, 3 steps) on 16 vCPUs, summing to 2.1 min.", "PBEsol+U single point with band energies, 2 runs (14 atoms, 7×7×7 k-mesh, spin-polarised): 15 s (bands at 18 k-points) and 71 s (bands at 94 k-points) on 16 vCPUs.", "Together these used 4.5 vCPU-hours."]}}